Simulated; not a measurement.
{"formula": "MnNi5Pt2", "space_group": "Pbam", "property": "Bader charges", "method": {"name": "r²SCAN, with Bader's analysis of the density", "program": "our DFT code", "known_error": "In our tests on over 100 crystals, our DFT code's and VASP's mean charges of an element differed by 0.01 e in the median, and by about 0.3 e at most, in perchlorates, where our DFT code's match a calculation with all the electrons."}, "notes": ["Sites are numbered by element in the order of the structure's list, and are given only where an element's atoms differ by 0.05 e or more.", "A Bader charge is not an oxidation state: in a salt it's usually smaller, and in an alloy it also counts how the atoms share the space.", "Our own script averages the atoms' charges, and gives any maximum of the density on a bond between two like atoms of a non-metal or metalloid to those atoms.", "Electrons between the atoms, as in an electride, count as an atom's unless the density has a maximum there.", "The values leave out spin–orbit coupling.", "The remaining notes are on the crystal's structure and ground state.", "r²SCAN can give a metal moments that are too large, or that the real one lacks, and can choose the wrong order."], "structure": {"cell": {"a": 5.166, "b": 10.381, "c": 3.66}, "sites": [["Mn", "2a", 0, 0, 0], ["Ni", "2c", 0, 0.5, 0], ["Ni", "4g", -0.0014, 0.2491, 0], ["Ni", "4h", 0.2478, 0.6263, 0.5], ["Pt", "4h", 0.245, 0.3719, 0.5]], "relaxed_in": "r²SCAN", "starting_structure": "a calculated one from the Alexandria database"}, "values": {"mean_charges_e": {"Mn": 0.88, "Ni": 0.16, "Pt": -0.83}, "charges_of_unlike_sites_e": {"Ni1": 0.14, "Ni2": 0.19, "Ni3": 0.13}, "mean_basin_volumes_Å3": {"Mn": 9.8, "Ni": 10.7, "Pt": 17.4}}, "ground_state": {"method": "r²SCAN", "program": "our DFT code", "energy_above_hull_meV_per_atom": 23, "magnetic_order": "ferromagnetic"}, "run_times": {"this_property": ["Our DFT code, r²SCAN single point with Bader charges (16 atoms, 448 k-points, spin-polarised): 2.5 min on 16 vCPUs (Intel Xeon)."]}}